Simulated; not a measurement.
{"formula": "GeVF5", "space_group": "C2/c", "property": "magnetic ordering temperature, exchange couplings and magnons", "method": {"name": "r²SCAN+U (U = 1 eV on V) fit to collinear orders' energies, with a classical Monte Carlo", "program": "The DFT code and UppASD 6.0.2", "known_error": "On oxides and fluorides with a U it was mostly too low, and came within a quarter of the measured ordering temperature for 7 of 9 in our first test but only 1 of 11 in a second, where it gave 0.1 to 2 times the measured one, and it was far too high for a ferromagnetic iodide."}, "notes": ["These values belong to the calculated collinear order, which may well not be the real one, and another order would have others.", "The couplings are from the energies of collinear orders, with the relaxed crystal held. 15 runs were made, in cells of up to 28 atoms. The k-meshes have 24 to 48 points.", "The Curie–Weiss temperature is much rougher than an ordering temperature, and can have the wrong sign where couplings compete.", "A coupling's neighbours are the number of such pairs that an atom of its first site has, on average.", "With the same couplings, quantum spins S would have mean-field and Curie–Weiss temperatures (S + 1)/S times as large as these classical ones.", "With a U the couplings and magnons may still be too strong. Classical spins order too low, which can hide that in the temperature.", "The remaining notes are on the crystal's structure and ground state.", "In our tests on five chlorides and bromides, the gap in r²SCAN with a U was up to 1.5 eV too narrow. We have tested no fluoride, whose gap may be several eV too narrow.", "r²SCAN+U can choose the wrong magnetic order, or give one to a crystal that really has none."], "caution": "The crystal's structure or ground state is in some doubt; see the notes after the results.", "values": {"curie_temperature_K": 8.1, "mean_field_temperature_K": 28, "curie_weiss_temperature_K": 28, "model_keeps_the_order": true, "magnon_bandwidth_meV": 14, "spin_wave_stiffness_meV_Å2": 6.3, "exchange_stiffness_pJ_per_m": 0.05, "mean_spins_with_what_they_induce_μB": {"V": 2.0}, "chief_couplings": [{"pair": "V–V", "distance_Å": 3.68, "neighbours": 2, "J_meV": 3.34}, {"pair": "V–V", "distance_Å": 5.29, "neighbours": 2, "J_meV": 0.11}, {"pair": "V–V", "distance_Å": 5.81, "neighbours": 4, "J_meV": 0.03}, {"pair": "V–V", "distance_Å": 7.36, "neighbours": 2, "J_meV": 0.09}]}, "structure": {"cell": {"a": 7.805, "b": 7.132, "c": 7.359, "beta": 105.58}, "sites": [["Ge", "4e", 0, 0.4525, 0.25], ["V", "4a", 0, 0, 0], ["F", "4e", 0, 0.9135, 0.25], ["F", "8f", 0.0716, 0.2586, 0.1087], ["F", "8f", 0.2417, 0.0687, 0.5486]], "relaxed_in": "r²SCAN+U (U = 1 eV on V)", "starting_structure": "a calculated one from the Alexandria database"}, "ground_state": {"method": "r²SCAN+U", "program": "dft", "energy_above_hull_meV_per_atom": 35, "magnetic_order": "ferromagnetic", "kind_of_order_is_decided_in_this_method": false}, "notes_on_the_results": {"notes": ["They are fitted to E = −Σ J e·e over pairs of unit vectors, so a positive J favours parallel spins. There are 6 couplings, out to 7.4 Å, which take in those of longer bonds. Of the couplings, 2 are too small to tell from none, and taken as none. The fit has no separate term for one bond within that reach. The fit misses the energies by 0.03 meV per spin, where those energies span 6.9 meV per spin.", "All of one atom's couplings add up to: V +7.18 meV.", "In the model this order is stable against every small turn, so no spiral, canting or other order lies lower.", "The magnons are from linear spin-wave theory without anisotropy. Their stiffness is the geometric mean of three principal values that run from 2.1 to 50 meV Å².", "The remaining notes are on the crystal's structure and ground state.", "The magnetic order is undecided, since the lowest states are too close to rank with confidence.", "The gap depends on the order: in r²SCAN+U and on the same k-points, another state, with opposed spins and no net moment, has a gap that is 0.10 eV wider."]}, "run_times": {"this_property": ["r²SCAN+U single point, 13 runs (28 atoms, spin-polarised): from 9 s (24 k-points) to 34 s (30 k-points) on 16 vCPUs, summing to 3.5 min.", "r²SCAN+U single point, 2 runs (14 atoms, 48 k-points, spin-polarised): 14 to 29 s each on 4 vCPUs (AMD EPYC).", "UppASD, classical Heisenberg Monte Carlo temperature scan with the model's ground state and spin waves (2 spins and 10 couplings per cell, supercells of some thousands of spins): 28 s on 16 vCPUs (AMD EPYC).", "Together these used 66 vCPU-minutes."]}}